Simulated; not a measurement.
{"formula": "Ba2Ta2O7", "space_group": "Cmcm", "property": "electric field gradients and quadrupole couplings", "method": {"name": "r²SCAN", "program": "our DFT code", "known_error": "In our tests on 74 crystals, 83 quadrupole couplings of various elements lay typically 10% from the measured ones, and within 25% four times in five, though small ones can be far off."}, "notes": ["The gradients are for atoms at rest. Vzz is the tensor's principal value of largest size. A coupling is the size of eQVzz/h, for the isotope's tabulated quadrupole moment Q (Stone, IAEA, INDC(NDS)-0833, 2021). A site's number counts its element's sites in the structure's order.", "Spin–orbit coupling is left out, which can move the gradients at and beside Ta. In our tests it moved some heavy elements' by next to nothing, and Bi's in Bi₂Se₃ by over half.", "The remaining notes are on the crystal's structure and ground state.", "In a wide-gap oxide of Ti, V, Nb, Ta, Mo or W, the gap in r²SCAN is typically 0 to 15% below the measured edge of absorption, by our tests."], "caution": "The crystal's structure or ground state is in some doubt; see the notes after the results.", "structure": {"cell": {"a": 4.042, "b": 27.36, "c": 5.882}, "sites": [["Ba", "4c", 0, 0.2963, 0.25], ["Ba", "4c", 0, 0.5528, 0.25], ["Ta", "4c", 0, 0.1615, 0.25], ["Ta", "4c", 0, 0.9436, 0.25], ["O", "4a", 0, 0, 0], ["O", "4c", 0, 0.4501, 0.25], ["O", "4c", 0, 0.6519, 0.25], ["O", "8f", 0, 0.1012, 0.5023], ["O", "8f", 0, 0.2071, 0.0219]], "relaxed_in": "r²SCAN", "starting_structure": "a calculated one from the Materials Project"}, "values": {"sites": {"Ba1": {"Vzz_1e21_V_per_m2": 21.5, "asymmetry": 0.45, "isotope": "137Ba", "quadrupole_coupling_size_MHz": 122, "highest_NQR_line_MHz": 63.2}, "Ba2": {"Vzz_1e21_V_per_m2": -5.7, "asymmetry": 0.51, "isotope": "137Ba", "quadrupole_coupling_size_MHz": 32.6, "highest_NQR_line_MHz": 17.0}, "Ta1": {"Vzz_1e21_V_per_m2": 5.78, "asymmetry": 0.63, "isotope": "181Ta", "quadrupole_coupling_size_MHz": 443, "highest_NQR_line_MHz": 91.0}, "Ta2": {"Vzz_1e21_V_per_m2": -15.2, "asymmetry": 0.18, "isotope": "181Ta", "quadrupole_coupling_size_MHz": 1168, "highest_NQR_line_MHz": 249}, "O1": {"Vzz_1e21_V_per_m2": 3.56, "asymmetry": 0.32, "Vzz_axis": "towards a neighbouring Ta", "isotope": "17O", "quadrupole_coupling_size_MHz": 2.21, "highest_NQR_line_MHz": 0.649}, "O2": {"Vzz_1e21_V_per_m2": 3.46, "asymmetry": 0.16, "Vzz_axis": "along a (towards a neighbouring Ta)", "isotope": "17O", "quadrupole_coupling_size_MHz": 2.14, "highest_NQR_line_MHz": 0.639}, "O3": {"Vzz_1e21_V_per_m2": 3.91, "asymmetry": 0.27, "Vzz_axis": "along a (towards a neighbouring Ta)", "isotope": "17O", "quadrupole_coupling_size_MHz": 2.42, "highest_NQR_line_MHz": 0.716}, "O4": {"Vzz_1e21_V_per_m2": 1.39, "asymmetry": 0.64, "Vzz_axis": "towards a neighbouring Ta", "isotope": "17O", "quadrupole_coupling_size_MHz": 0.858, "highest_NQR_line_MHz": 0.241}, "O5": {"Vzz_1e21_V_per_m2": -1.49, "asymmetry": 0.41, "Vzz_axis": "at 22° to its shortest bond (to Ta)", "isotope": "17O", "quadrupole_coupling_size_MHz": 0.919, "highest_NQR_line_MHz": 0.267}}}, "ground_state": {"method": "r²SCAN", "program": "our DFT code", "energy_above_hull_meV_per_atom": 14, "magnetic_order": "none"}, "notes_on_the_results": {"notes": ["By Löwdin's projections, O1's p orbital along the axis of Vzz holds 1.63 electrons, and the two across it 1.69 each on average; O2's p orbital along the axis of Vzz holds 1.60 electrons, and the two across it 1.69 each on average; O3's p orbital along the axis of Vzz holds 1.60 electrons, and the two across it 1.70 each on average. These counts move charge from anions to cations, so they compare only between sites with like neighbours, and to about 0.03 electron. So small an imbalance says little about the gradient.", "The remaining notes are on the crystal's structure and ground state.", "Only estimates put some other structures of this formula higher, so one may still be lower. They rest partly on a stored DFT result in VASP's r²SCAN, shifted by a fit to the scale of our DFT code's r²SCAN, and partly on a structure that a learned potential relaxed, and DFT didn't."]}, "run_times": {"this_property": ["Our DFT code, r²SCAN single point with electric field gradients (22 atoms, 189 k-points): 6 s on 16 vCPUs (AMD EPYC).", "Our DFT code, r²SCAN single point (22 atoms, 189 k-points): 19 s on 16 vCPUs (Intel Xeon).", "Together these used 6.7 vCPU-minutes."]}}